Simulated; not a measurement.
{"formula": "Sm2Pd2Cd", "space_group": "P4/mbm", "property": "orbital make-up of the electronic states", "method": {"name": "r²SCAN, with Löwdin's projections of the states", "program": "our DFT code", "known_error": "In our tests on 61 crystals, our DFT code and VASP agreed within 0.05 eV on a centre and 1 point on a share nine times in ten, but another choice of orbitals often changes a share by 10 to 60% of itself, and typically moves a centre by 0.1 eV, or by 0.3 for an early metal's d and 0.7 for a metal's p."}, "notes": ["Our DFT code projects the states on free atoms' orbitals, made orthogonal by Löwdin's method, and our own script averages over energy, so counts and shares are approximate.", "A shell's centre is the mean energy of the middle 80% of its filled states, over all its element's atoms, and its marks are the means around their 10% and 90% points. Its count includes its share of the bonds, so a formally empty shell has one too.", "In our tests against measurement (in arXiv:1505.05245 and arXiv:2007.11150), r²SCAN put the d states of Zn and Cd 1.6 to 3.2 eV too high.", "Energies are from the Fermi level, and states are counted down to −12 eV, or −17 for Sm 5d and Cd 4d. A shell may have gaps between its marks, so its centre is a mean and needn't be a level. Weight in a distant band can pull a mark far out, and the centre too.", "Densities of states are of both spins, and are converged to about 5%, except beside narrow peaks and in dips. Those at the Fermi level are averaged over about 0.1 eV, so beside a steep edge they take in its tail.", "The rest of the states lies in shells that aren't named, such as most elements' outer s, or in no orbital, as between the atoms. Most metals' empty p shells aren't projected on, so their neighbours' counts and shares take in part of that weight.", "The d shell of Sm is wide enough to take in part of the neighbours' states, so its weight in the filled states and at the Fermi level can be too high.", "The remaining notes are on the crystal's structure and ground state.", "Sm is calculated as trivalent, with its 4f electrons held in the core, so their moment and levels are left out. Its PAW file is pslibrary's, regenerated with an added f projector that was set by agreement with VASP."], "structure": {"cell": {"a": 7.731, "c": 3.816}, "sites": [["Sm", "4g", 0.1738, 0.6738, 0], ["Pd", "4h", 0.3724, 0.8724, 0.5], ["Cd", "2b", 0, 0, 0.5]], "relaxed_in": "r²SCAN", "starting_structure": "a calculated one from the Materials Project"}, "values": {"filled_shells": {"Sm 5d": {"electrons_per_atom": 2.2, "centre_eV": -2.26, "lower_mark_eV": -4.5, "upper_mark_eV": -0.2}, "Pd 4d": {"electrons_per_atom": 9.3, "centre_eV": -3.36, "lower_mark_eV": -4.2, "upper_mark_eV": -2.4}, "Cd 4d": {"electrons_per_atom": 9.9, "centre_eV": -8.85, "lower_mark_eV": -8.9, "upper_mark_eV": -8.8}}, "states_at_the_fermi_level_per_eV_per_atom": 0.64, "mean_states_per_eV_per_atom_in_ranges_from_the_fermi_level": {"−1.5 to 0 eV": 0.49, "−0.3 to 0 eV": 0.61, "0 to 0.3 eV": 0.63, "0 to 1.5 eV": 0.67}, "shares_at_the_fermi_level_percent": {"Sm 5d": 66, "Pd 4d": 7, "the rest": 27}, "states_at_the_fermi_level_per_eV_per_atom_of_its_element": {"Sm 5d": 1.05, "Pd 4d": 0.12, "Cd 4d": 0.008}}, "ground_state": {"method": "r²SCAN", "program": "our DFT code", "energy_above_hull_meV_per_atom": 0, "magnetic_order_without_4f_moments": "none"}, "notes_on_the_results": {"notes": ["Within 1.5 eV of the Fermi level the density of states, per eV and atom and averaged over about 0.1 eV, is highest (0.88) at +0.80 eV. Within 1.5 eV of the Fermi level it is lowest (0.32) at the lower end of that range."]}, "run_times": {"this_property": ["Our DFT code, r²SCAN single point with density of states (10 atoms, 225 k-points, 1,377-point k-mesh for the density of states): 20 s on 16 vCPUs (AMD EPYC)."]}}